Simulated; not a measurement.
{"material": "Rh₃Se₈ on SiGe(001)", "family": "metallic compounds on silicon and germanium", "design": {"semiconductor": "SiGe", "face": "(001)", "contact": "Rh3Se8"}, "name": "Rh₃Se₈ on SiGe(001)", "semiconductor": "SiGe", "semiconductor_face": "(001)", "contact": "Rh3Se8", "contact_structure": "relaxed from COD 9008145", "contact_space_group": "R-3", "spin": "none, so any magnetic order is left out", "terminating_element": null, "segregated_element": null, "method": "Periodic cells of alternating semiconductor and contact, each with two interfaces and its own orientation of the contact, which takes the strain. The learned potential PET-MAD chose each cell's endings and arrangement. Our DFT code then relaxed all but the semiconductor's middle in r²SCAN (PAW, 480 eV). A barrier joins r²SCAN's Fermi level to the bulk's HSE06 band edges through the electrostatic potential in that middle, with spin–orbit coupling in the valence edge. It and the interface energy are means of the cell's two interfaces. The interface energy is against the bulk semiconductor and the strained contact, whose strain energy is the learned potential's, at the chemical potentials given, which are in the middle of any range that is left free, and against the pure element for any added atoms. That with no reservoir has each cell at the potentials that favour it least, of those that the two crystals allow. A relaxation has settled once its forces are under 0.12 eV/Å and the next step promises under 0.03 eV, or once they are under 0.35 eV/Å and two steps have gained under 0.03 eV.", "check_against_measurements": {"summary": "This method failed its comparison with measurements on such contacts. Against published barriers of 12 compound contacts on Si and Ge, half of them sputtered nitrides and most with one reading, it was 0.30 eV off (root mean square). The difference between two contacts was 0.36 eV off, which is worse than the 0.26 eV of predicting none, and had the right sign in only 7 of 18 pairs that differ by 0.2 eV or more. Three of the nitrides, including the worst miss, had an amorphous layer at the interface, which the calculation lacks, but it fails without them too. SiGe and interface energies are unchecked. So these values are this method's, and aren't known to be a real contact's.", "properties": {}}, "notes": ["every interface is clean and at 0 K; the search lets the outer 3 to 4 Å of each crystal mix, which for a reactive metal can take up most or all of the contact, as that may be only 11 Å thick", "the search is short and can miss the lowest arrangement, and the barriers have no image lowering or band bending", "the k-mesh is shifted to leave out the zone's centre, so states at a band's very edge aren't sampled; a negative barrier means that the Fermi level lies in the band, and its size is rough", "VASP supplied the band edges' small steps from the k-mesh to the true extrema, and the spin–orbit shift", "SiGe is an ordered crystal, which stands for the alloy with equal parts"], "electron_barrier_eV": 0.41, "hole_barrier_eV": 0.62, "hse06_band_gap_eV": 1.03, "interface_energy_J_per_m2": 0.64, "interface_energy_with_no_reservoir_J_per_m2": 0.8, "values_are": "means over the cells", "cells_without_a_result": 0, "barrier_standard_error_eV": 0.19, "barrier_standard_error_is": "from these cells' scatter", "chemical_potentials_against_the_elements_eV": {"Si": 0.01, "Ge": 0.01, "Rh": -0.85, "Se": -0.31}, "cells": [{"contact_face": "(10-11)", "contact_strains_percent": [3.6, 2.3], "area_angstrom2": 76.9, "formula": "Ge40Rh12Se39Si42", "electron_barrier_eV": 0.22, "hole_barrier_eV": 0.81, "interface_energy_J_per_m2": 0.64, "rough_electron_barriers_at_the_semiconductors_upper_and_lower_faces_from_the_field_in_its_middle_eV": [0.15, 0.29], "k_mesh": [4, 4, 1], "largest_force_eV_per_angstrom": 0.072, "relaxation_settled": true, "thickest_mixed_layer_angstrom": 0.5, "contact_atoms": 51, "contact_atoms_over_3.6_angstrom_from_the_semiconductors": 36, "structure_from_the_learned_potential": {"lattice_angstrom": [[3.921, 7.841, 0.0], [-7.841, 3.921, 0.0], [1.44, -3.046, 37.682]], "species": ["Se", "Se", "Se", "Se", "Rh", "Rh", "Rh", "Rh", "Se", "Se", "Se", "Se", "Se", "Se", "Se", "Si", "Si", "Se", "Se", "Si", "Ge", "Ge", "Ge", "Ge", "Ge", "Si", "Si", "Si", "Si", "Si", "Ge", "Ge", "Ge", "Ge", "Ge", "Si", "Si", "Si", "Si", "Si", "Ge", "Ge", "Ge", "Ge", "Ge", "Si", "Si", "Si", "Si", "Si", "Ge", "Ge", "Ge", "Ge", "Ge", "Si", "Si", "Si", "Si", "Si", "Ge", "Ge", "Ge", "Ge", "Ge", "Si", "Si", "Si", "Si", "Si", "Ge", "Ge", "Ge", "Ge", "Ge", "Si", "Si", "Si", "Si", "Si", "Ge", "Ge", "Ge", "Ge", "Ge", "Si", "Si", "Si", "Si", "Si", "Ge", "Ge", "Ge", "Ge", "Ge", "Si", "Si", "Si", "Se", "Si", "Se", "Se", "Se", "Se", "Se", "Rh", "Rh", "Se", "Se", "Se", "Se", "Se", "Se", "Se", "Se", "Rh", "Rh", "Rh", "Rh", "Se", "Se", "Se", "Se", "Se", "Se", "Se", "Se", "Rh", "Rh", "Se", "Se", "Se", "Se"], "cartesian_positions_angstrom": [[-1.551, 4.877, -16.388], [-3.429, 10.826, -16.338], [-2.049, 1.447, -16.33], [-3.989, 7.32, -16.208], [-4.027, 4.788, -15.863], [-0.044, 2.846, -15.768], [1.87, 6.858, -15.643], [-1.939, 8.779, -15.636], [1.906, 4.351, -15.107], [-3.881, 2.442, -15.091], [-6.398, 4.847, -15.049], [-0.478, 6.945, -14.747], [-0.969, 3.377, -13.462], [2.407, 7.388, -13.258], [-2.26, 9.196, -13.202], [0.13, 7.651, -12.333], [-4.249, 9.569, -12.292], [-5.096, 7.299, -12.127], [-4.097, 3.934, -11.8], [0.368, 3.438, -11.69], [0.059, 5.734, -10.662], [0.063, 9.664, -10.594], [-4.06, 5.751, -10.268], [0.055, 1.494, -10.216], [-3.902, 10.578, -10.198], [-1.885, 5.907, -9.18], [-1.89, 9.842, -9.098], [1.913, 5.987, -9.063], [-1.977, 1.929, -9.043], [-5.933, 5.812, -8.804], [-1.972, 7.85, -7.722], [-1.944, 3.95, -7.716], [1.972, 3.992, -7.651], [1.879, 7.865, -7.581], [-5.805, 3.837, -7.516], [-0.064, 7.846, -6.232], [-3.844, 3.92, -6.216], [-3.91, 7.846, -6.268], [-0.016, -0.015, -6.242], [0.0, 3.939, -6.271], [-3.921, 1.96, -4.852], [-3.921, 5.881, -4.852], [-3.921, 9.802, -4.852], [0.0, 1.96, -4.852], [0.0, 5.881, -4.852], [1.96, 5.881, -3.465], [-1.96, 1.96, -3.465], [-1.96, 5.881, -3.465], [-1.96, 9.802, -3.465], [-5.881, 5.881, -3.465], [1.96, 7.841, -2.079], [-1.96, 3.921, -2.079], [-1.96, 7.841, -2.079], [-5.881, 3.921, -2.079], [1.96, 3.921, -2.079], [-3.921, 7.841, -0.693], [0.0, 0.0, -0.693], [0.0, 3.921, -0.693], [0.0, 7.841, -0.693], [-3.921, 3.921, -0.693], [-3.921, 9.802, 0.693], [0.0, 1.96, 0.693], [0.0, 5.881, 0.693], [-3.921, 1.96, 0.693], [-3.921, 5.881, 0.693], [-1.96, 5.881, 2.079], [-1.96, 9.802, 2.079], [-5.881, 5.881, 2.079], [1.96, 5.881, 2.079], [-1.96, 1.96, 2.079], [-1.96, 7.841, 3.465], [-5.881, 3.921, 3.465], [1.96, 3.921, 3.465], [1.96, 7.841, 3.465], [-1.96, 3.921, 3.465], [0.0, 3.921, 4.852], [0.0, 7.841, 4.852], [-3.921, 3.921, 4.852], [-3.921, 7.841, 4.852], [0.0, 0.0, 4.852], [0.093, 5.873, 6.237], [-3.942, 1.968, 6.254], [-3.892, 5.866, 6.199], [-3.921, 9.81, 6.285], [-0.095, 1.967, 6.246], [-5.901, 5.966, 7.491], [-1.888, 5.764, 7.534], [-1.955, 9.811, 7.679], [-2.059, 1.962, 7.741], [1.996, 5.874, 7.759], [-1.936, 7.703, 8.845], [-5.886, 4.086, 8.937], [1.888, 3.846, 9.072], [1.988, 7.84, 9.173], [-1.809, 3.955, 9.161], [-3.886, 7.283, 10.182], [0.081, 0.811, 10.298], [-0.134, 7.796, 10.365], [-3.924, 4.892, 10.413], [0.098, 3.172, 10.649], [-0.867, 9.804, 11.048], [-1.072, 6.485, 12.151], [-3.928, 8.497, 12.23], [-2.064, 2.836, 12.438], [-7.643, 4.327, 12.6], [0.308, 2.915, 13.067], [-1.545, 8.757, 13.177], [-5.027, 6.867, 13.656], [0.399, 5.311, 13.695], [0.886, 8.922, 13.812], [-5.66, 3.33, 13.763], [-0.068, 1.944, 15.414], [-2.045, 7.757, 15.364], [-4.563, 10.21, 15.416], [-2.625, 4.343, 15.374], [-0.584, 5.777, 16.009], [-6.466, 3.822, 16.053], [-4.506, 7.719, 16.02], [-2.548, 1.866, 16.086], [1.437, 7.198, 16.69], [-4.439, 5.252, 16.679], [0.872, 3.784, 16.753], [-1.105, 9.639, 16.754], [-7.334, 4.284, 18.346], [-1.442, 6.211, 18.348], [-4.043, 8.556, 18.332], [-2.06, 2.718, 18.365], [0.382, 2.805, 19.044], [-1.562, 8.684, 18.997], [0.876, 8.769, 19.619], [-5.011, 6.868, 19.747], [0.274, 5.259, 19.74], [-5.594, 3.309, 19.663]]}, "structure_relaxed_in_r2scan": {"lattice_angstrom": [[3.921, 7.841, 0.0], [-7.841, 3.921, 0.0], [1.417, -3.067, 37.67]], "species": ["Se", "Se", "Se", "Se", "Rh", "Rh", "Rh", "Rh", "Se", "Se", "Se", "Se", "Se", "Se", "Se", "Si", "Si", "Se", "Se", "Si", "Ge", "Ge", "Ge", "Ge", "Ge", "Si", "Si", "Si", "Si", "Si", "Ge", "Ge", "Ge", "Ge", "Ge", "Si", "Si", "Si", "Si", "Si", "Ge", "Ge", "Ge", "Ge", "Ge", "Si", "Si", "Si", "Si", "Si", "Ge", "Ge", "Ge", "Ge", "Ge", "Si", "Si", "Si", "Si", "Si", "Ge", "Ge", "Ge", "Ge", "Ge", "Si", "Si", "Si", "Si", "Si", "Ge", "Ge", "Ge", "Ge", "Ge", "Si", "Si", "Si", "Si", "Si", "Ge", "Ge", "Ge", "Ge", "Ge", "Si", "Si", "Si", "Si", "Si", "Ge", "Ge", "Ge", "Ge", "Ge", "Si", "Si", "Si", "Se", "Si", "Se", "Se", "Se", "Se", "Se", "Rh", "Rh", "Se", "Se", "Se", "Se", "Se", "Se", "Se", "Se", "Rh", "Rh", "Rh", "Rh", "Se", "Se", "Se", "Se", "Se", "Se", "Se", "Se", "Rh", "Rh", "Se", "Se", "Se", "Se"], "cartesian_positions_angstrom": [[-1.546, 4.866, -16.382], [-3.425, 10.808, -16.317], [-2.03, 1.428, -16.316], [-3.975, 7.306, -16.199], [-4.032, 4.797, -15.836], [-0.026, 2.822, -15.738], [1.876, 6.839, -15.625], [-1.938, 8.757, -15.617], [1.922, 4.359, -15.096], [-3.878, 2.434, -15.097], [-6.387, 4.851, -14.994], [-0.491, 6.9, -14.719], [-0.946, 3.4, -13.461], [2.428, 7.398, -13.252], [-2.254, 9.192, -13.187], [0.142, 7.649, -12.318], [-4.248, 9.559, -12.3], [-5.079, 7.298, -12.123], [-4.137, 3.924, -11.785], [0.377, 3.432, -11.677], [0.057, 5.726, -10.641], [0.052, 9.662, -10.564], [-4.056, 5.737, -10.26], [0.052, 1.474, -10.209], [-3.897, 10.57, -10.202], [-1.895, 5.91, -9.169], [-1.892, 9.839, -9.078], [1.919, 5.98, -9.05], [-1.978, 1.927, -9.035], [-5.925, 5.814, -8.806], [-1.977, 7.85, -7.709], [-1.949, 3.946, -7.71], [1.97, 3.986, -7.644], [1.874, 7.865, -7.577], [-5.812, 3.842, -7.512], [-0.064, 7.848, -6.227], [-3.849, 3.919, -6.212], [-3.912, 7.842, -6.262], [-0.022, -0.017, -6.238], [-0.002, 3.939, -6.267], [-3.921, 1.96, -4.852], [-3.921, 5.881, -4.852], [-3.921, 9.802, -4.852], [0.0, 1.96, -4.852], [0.0, 5.881, -4.852], [1.96, 5.881, -3.465], [-1.96, 1.96, -3.465], [-1.96, 5.881, -3.465], [-1.96, 9.802, -3.465], [-5.881, 5.881, -3.465], [1.96, 7.841, -2.079], [-1.96, 3.921, -2.079], [-1.96, 7.841, -2.079], [-5.881, 3.921, -2.079], [1.96, 3.921, -2.079], [-3.921, 7.841, -0.693], [0.0, 0.0, -0.693], [0.0, 3.921, -0.693], [0.0, 7.841, -0.693], [-3.921, 3.921, -0.693], [-3.921, 9.802, 0.693], [0.0, 1.96, 0.693], [0.0, 5.881, 0.693], [-3.921, 1.96, 0.693], [-3.921, 5.881, 0.693], [-1.96, 5.881, 2.079], [-1.96, 9.802, 2.079], [-5.881, 5.881, 2.079], [1.96, 5.881, 2.079], [-1.96, 1.96, 2.079], [-1.96, 7.841, 3.465], [-5.881, 3.921, 3.465], [1.96, 3.921, 3.465], [1.96, 7.841, 3.465], [-1.96, 3.921, 3.465], [0.0, 3.921, 4.852], [0.0, 7.841, 4.852], [-3.921, 3.921, 4.852], [-3.921, 7.841, 4.852], [0.0, 0.0, 4.852], [0.079, 5.877, 6.233], [-3.939, 1.967, 6.249], [-3.902, 5.864, 6.198], [-3.931, 9.81, 6.269], [-0.082, 1.968, 6.255], [-5.893, 5.95, 7.506], [-1.904, 5.787, 7.532], [-1.961, 9.829, 7.651], [-2.051, 1.974, 7.733], [1.987, 5.87, 7.736], [-1.943, 7.74, 8.846], [-5.894, 4.06, 8.947], [1.893, 3.849, 9.066], [2.008, 7.834, 9.15], [-1.784, 3.968, 9.135], [-3.876, 7.295, 10.176], [0.076, 0.817, 10.284], [-0.112, 7.834, 10.337], [-3.896, 4.912, 10.396], [0.09, 3.189, 10.624], [-0.848, 9.841, 11.025], [-1.038, 6.506, 12.104], [-3.903, 8.51, 12.231], [-2.06, 2.895, 12.456], [-7.664, 4.333, 12.585], [0.321, 2.946, 13.042], [-1.533, 8.772, 13.15], [-5.05, 6.862, 13.646], [0.422, 5.315, 13.712], [0.888, 8.941, 13.786], [-5.636, 3.341, 13.77], [-0.072, 1.946, 15.4], [-2.05, 7.743, 15.337], [-4.545, 10.192, 15.408], [-2.631, 4.325, 15.371], [-0.588, 5.777, 15.98], [-6.449, 3.811, 16.045], [-4.504, 7.714, 16.002], [-2.544, 1.872, 16.065], [1.436, 7.208, 16.66], [-4.451, 5.266, 16.668], [0.864, 3.771, 16.765], [-1.104, 9.627, 16.755], [-7.336, 4.266, 18.329], [-1.44, 6.203, 18.321], [-4.032, 8.546, 18.327], [-2.049, 2.694, 18.347], [0.375, 2.775, 19.039], [-1.577, 8.656, 19.005], [0.857, 8.748, 19.618], [-5.023, 6.845, 19.73], [0.268, 5.241, 19.74], [-5.605, 3.278, 19.675]]}}, {"contact_face": "(10-11)", "contact_strains_percent": [3.6, 2.3], "area_angstrom2": 76.9, "formula": "Ge50Rh11Se32Si50", "electron_barrier_eV": 0.6, "hole_barrier_eV": 0.43, "interface_energy_J_per_m2": 0.64, "k_mesh": [4, 4, 1], "largest_force_eV_per_angstrom": 0.048, "relaxation_settled": true, "thickest_mixed_layer_angstrom": 0.0, "contact_atoms": 43, "contact_atoms_over_3.6_angstrom_from_the_semiconductors": 28, "structure_from_the_learned_potential": {"lattice_angstrom": [[-7.841, -3.921, 0.0], [3.921, -7.841, 0.0], [-1.484, -2.06, 39.962]], "species": ["Rh", "Rh", "Rh", "Rh", "Se", "Se", "Se", "Se", "Se", "Se", "Se", "Se", "Rh", "Ge", "Ge", "Ge", "Ge", "Ge", "Si", "Si", "Si", "Si", "Si", "Ge", "Ge", "Ge", "Ge", "Ge", "Si", "Si", "Si", "Si", "Si", "Ge", "Ge", "Ge", "Ge", "Ge", "Si", "Si", "Si", "Si", "Si", "Ge", "Ge", "Ge", "Ge", "Ge", "Si", "Si", "Si", "Si", "Si", "Ge", "Ge", "Ge", "Ge", "Ge", "Si", "Si", "Si", "Si", "Si", "Ge", "Ge", "Ge", "Ge", "Ge", "Si", "Si", "Si", "Si", "Si", "Ge", "Ge", "Ge", "Ge", "Ge", "Si", "Si", "Si", "Si", "Si", "Ge", "Ge", "Ge", "Ge", "Ge", "Si", "Si", "Si", "Si", "Si", "Ge", "Ge", "Ge", "Ge", "Ge", "Si", "Si", "Si", "Si", "Si", "Ge", "Ge", "Ge", "Ge", "Ge", "Si", "Si", "Si", "Si", "Si", "Se", "Se", "Se", "Se", "Se", "Se", "Se", "Se", "Rh", "Rh", "Rh", "Rh", "Se", "Se", "Se", "Se", "Se", "Se", "Se", "Se", "Rh", "Rh", "Se", "Se", "Se", "Se", "Se", "Se", "Se", "Se"], "cartesian_positions_angstrom": [[0.167, -6.338, -17.061], [-3.815, -8.35, -17.041], [-5.774, -4.385, -16.959], [-1.797, -2.436, -16.972], [-2.352, -6.36, -16.379], [-0.382, -0.402, -16.344], [0.142, -3.914, -16.32], [-1.796, -9.739, -16.289], [-4.515, -8.726, -14.66], [0.456, -6.896, -14.633], [-5.384, -5.187, -14.538], [-2.529, -2.424, -14.52], [-0.864, -8.975, -14.025], [-2.602, -7.482, -13.524], [2.061, -8.151, -13.268], [-5.903, -7.312, -13.247], [-2.124, -4.534, -13.168], [-5.652, -3.274, -13.049], [-0.096, -3.936, -12.0], [0.038, -8.161, -11.951], [-3.782, -11.665, -11.94], [-4.084, -7.617, -11.66], [-3.859, -3.932, -11.603], [0.008, -5.992, -10.645], [0.019, -1.94, -10.544], [-3.974, -9.745, -10.481], [-3.854, -1.979, -10.266], [-3.947, -5.816, -10.189], [1.902, -5.906, -9.109], [-1.864, -5.886, -9.051], [-1.997, -9.79, -9.042], [-1.865, -1.935, -9.003], [-5.968, -5.87, -8.98], [1.922, -3.954, -7.659], [-1.902, -3.925, -7.642], [-1.951, -7.837, -7.639], [1.975, -7.816, -7.634], [-5.922, -3.896, -7.617], [0.005, -7.846, -6.246], [0.01, -3.928, -6.223], [-7.853, -3.905, -6.22], [-3.934, -7.842, -6.267], [-3.91, -3.92, -6.27], [0.0, -5.881, -4.852], [0.0, -1.96, -4.852], [-3.921, -9.802, -4.852], [-3.921, -5.881, -4.852], [0.0, -9.802, -4.852], [-1.96, -1.96, -3.465], [1.96, -5.881, -3.465], [-5.881, -5.881, -3.465], [-1.96, -9.802, -3.465], [-1.96, -5.881, -3.465], [1.96, -7.841, -2.079], [-5.881, -7.841, -2.079], [-5.881, -3.921, -2.079], [-1.96, -7.841, -2.079], [-1.96, -3.921, -2.079], [0.0, -3.921, -0.693], [0.0, 0.0, -0.693], [-3.921, -7.841, -0.693], [-3.921, -3.921, -0.693], [0.0, -7.841, -0.693], [0.0, -1.96, 0.693], [-3.921, -9.802, 0.693], [-3.921, -5.881, 0.693], [0.0, -9.802, 0.693], [0.0, -5.881, 0.693], [1.96, -5.881, 2.079], [-5.881, -5.881, 2.079], [-1.96, -9.802, 2.079], [-1.96, -5.881, 2.079], [-1.96, -1.96, 2.079], [-5.881, -7.841, 3.465], [-5.881, -3.921, 3.465], [-1.96, -7.841, 3.465], [-1.96, -3.921, 3.465], [1.96, -7.841, 3.465], [-7.841, -3.921, 4.852], [-3.921, -7.841, 4.852], [-3.921, -3.921, 4.852], [0.0, -7.841, 4.852], [0.0, -3.921, 4.852], [-3.917, -9.804, 6.252], [-3.904, -5.892, 6.248], [0.012, -9.8, 6.235], [-0.028, -5.877, 6.23], [-0.004, -1.96, 6.257], [1.922, -5.867, 7.6], [-5.864, -5.904, 7.627], [-1.934, -9.772, 7.634], [-1.974, -1.996, 7.661], [-1.956, -5.896, 7.674], [-5.748, -3.916, 8.958], [1.859, -7.826, 8.962], [1.924, -3.944, 9.044], [-1.908, -3.96, 9.102], [-2.011, -7.844, 9.1], [-3.898, -11.683, 10.094], [-4.019, -7.821, 10.491], [-0.047, -7.859, 10.509], [-3.852, -3.984, 10.517], [0.041, -3.956, 10.552], [0.034, -1.757, 11.538], [-3.947, -9.901, 11.646], [-3.858, -2.022, 11.921], [-4.062, -5.92, 12.006], [-0.034, -5.945, 12.019], [2.06, -6.733, 13.046], [-1.763, -1.297, 13.054], [-2.029, -10.242, 13.1], [-6.104, -4.964, 13.121], [-2.093, -6.075, 13.401], [-1.653, -8.139, 14.452], [0.171, -2.054, 14.586], [-2.47, -4.272, 14.704], [-4.729, -9.736, 14.808], [0.526, -5.053, 16.354], [-5.337, -3.108, 16.357], [1.074, -8.525, 16.374], [-4.807, -6.543, 16.383], [0.548, -2.601, 17.042], [-1.443, -8.54, 17.022], [-3.38, -4.539, 17.071], [2.436, -6.464, 17.098], [-1.915, -2.505, 17.663], [-7.219, -4.012, 17.683], [-3.904, -8.387, 17.685], [-1.347, -5.978, 17.685], [-1.009, -9.34, 19.288], [0.958, -3.462, 19.327], [1.595, -6.904, 19.359], [-4.263, -4.932, 19.339], [-6.288, -3.547, 20.002], [-0.432, -5.505, 19.999], [-2.457, -4.122, 20.687], [-4.415, -10.008, 20.665], [0.195, -1.659, 20.711], [-1.806, -7.539, 20.644], [-5.319, -3.049, 22.278], [0.491, -5.04, 22.3], [1.126, -8.507, 22.284], [-4.776, -6.513, 22.422]]}, "structure_relaxed_in_r2scan": {"lattice_angstrom": [[-7.841, -3.921, 0.0], [3.921, -7.841, 0.0], [-1.494, -2.032, 39.948]], "species": ["Rh", "Rh", "Rh", "Rh", "Se", "Se", "Se", "Se", "Se", "Se", "Se", "Se", "Rh", "Ge", "Ge", "Ge", "Ge", "Ge", "Si", "Si", "Si", "Si", "Si", "Ge", "Ge", "Ge", "Ge", "Ge", "Si", "Si", "Si", "Si", "Si", "Ge", "Ge", "Ge", "Ge", "Ge", "Si", "Si", "Si", "Si", "Si", "Ge", "Ge", "Ge", "Ge", "Ge", "Si", "Si", "Si", "Si", "Si", "Ge", "Ge", "Ge", "Ge", "Ge", "Si", "Si", "Si", "Si", "Si", "Ge", "Ge", "Ge", "Ge", "Ge", "Si", "Si", "Si", "Si", "Si", "Ge", "Ge", "Ge", "Ge", "Ge", "Si", "Si", "Si", "Si", "Si", "Ge", "Ge", "Ge", "Ge", "Ge", "Si", "Si", "Si", "Si", "Si", "Ge", "Ge", "Ge", "Ge", "Ge", "Si", "Si", "Si", "Si", "Si", "Ge", "Ge", "Ge", "Ge", "Ge", "Si", "Si", "Si", "Si", "Si", "Se", "Se", "Se", "Se", "Se", "Se", "Se", "Se", "Rh", "Rh", "Rh", "Rh", "Se", "Se", "Se", "Se", "Se", "Se", "Se", "Se", "Rh", "Rh", "Se", "Se", "Se", "Se", "Se", "Se", "Se", "Se"], "cartesian_positions_angstrom": [[0.186, -6.375, -17.042], [-3.798, -8.357, -17.02], [-5.747, -4.413, -16.939], [-1.786, -2.455, -16.935], [-2.341, -6.371, -16.378], [-0.354, -0.434, -16.335], [0.132, -3.945, -16.282], [-1.761, -9.753, -16.259], [-4.495, -8.698, -14.639], [0.474, -6.882, -14.606], [-5.343, -5.202, -14.527], [-2.533, -2.43, -14.5], [-0.859, -8.974, -14.0], [-2.601, -7.492, -13.461], [2.043, -8.155, -13.227], [-5.921, -7.307, -13.238], [-2.114, -4.574, -13.152], [-5.641, -3.26, -13.035], [-0.108, -3.938, -11.979], [0.031, -8.156, -11.913], [-3.769, -11.65, -11.937], [-4.115, -7.618, -11.628], [-3.852, -3.939, -11.603], [0.009, -5.996, -10.626], [0.014, -1.931, -10.537], [-3.99, -9.748, -10.463], [-3.847, -1.993, -10.258], [-3.958, -5.805, -10.173], [1.9, -5.906, -9.08], [-1.876, -5.879, -9.04], [-1.993, -9.794, -9.038], [-1.868, -1.933, -8.988], [-5.973, -5.866, -8.965], [1.917, -3.947, -7.65], [-1.902, -3.921, -7.636], [-1.952, -7.836, -7.641], [1.977, -7.821, -7.622], [-5.927, -3.894, -7.612], [0.003, -7.85, -6.244], [0.008, -3.928, -6.217], [-7.853, -3.904, -6.214], [-3.933, -7.839, -6.266], [-3.912, -3.919, -6.269], [0.0, -5.881, -4.852], [0.0, -1.96, -4.852], [-3.921, -9.802, -4.852], [-3.921, -5.881, -4.852], [0.0, -9.802, -4.852], [-1.96, -1.96, -3.465], [1.96, -5.881, -3.465], [-5.881, -5.881, -3.465], [-1.96, -9.802, -3.465], [-1.96, -5.881, -3.465], [1.96, -7.841, -2.079], [-5.881, -7.841, -2.079], [-5.881, -3.921, -2.079], [-1.96, -7.841, -2.079], [-1.96, -3.921, -2.079], [0.0, -3.921, -0.693], [0.0, 0.0, -0.693], [-3.921, -7.841, -0.693], [-3.921, -3.921, -0.693], [0.0, -7.841, -0.693], [0.0, -1.96, 0.693], [-3.921, -9.802, 0.693], [-3.921, -5.881, 0.693], [0.0, -9.802, 0.693], [0.0, -5.881, 0.693], [1.96, -5.881, 2.079], [-5.881, -5.881, 2.079], [-1.96, -9.802, 2.079], [-1.96, -5.881, 2.079], [-1.96, -1.96, 2.079], [-5.881, -7.841, 3.465], [-5.881, -3.921, 3.465], [-1.96, -7.841, 3.465], [-1.96, -3.921, 3.465], [1.96, -7.841, 3.465], [-7.841, -3.921, 4.852], [-3.921, -7.841, 4.852], [-3.921, -3.921, 4.852], [0.0, -7.841, 4.852], [0.0, -3.921, 4.852], [-3.916, -9.805, 6.251], [-3.905, -5.894, 6.246], [0.008, -9.797, 6.235], [-0.028, -5.877, 6.225], [-0.007, -1.958, 6.257], [1.922, -5.875, 7.59], [-5.865, -5.901, 7.622], [-1.936, -9.771, 7.633], [-1.977, -1.991, 7.659], [-1.954, -5.897, 7.666], [-5.75, -3.916, 8.954], [1.851, -7.822, 8.964], [1.927, -3.949, 9.015], [-1.918, -3.96, 9.088], [-2.0, -7.841, 9.099], [-3.9, -11.693, 10.079], [-4.024, -7.826, 10.464], [-0.043, -7.854, 10.516], [-3.854, -3.977, 10.503], [0.045, -3.966, 10.51], [0.041, -1.782, 11.511], [-3.946, -9.903, 11.631], [-3.865, -2.026, 11.934], [-4.07, -5.923, 11.986], [-0.036, -5.923, 12.019], [2.056, -6.726, 13.03], [-1.752, -1.283, 13.002], [-2.048, -10.278, 13.091], [-6.112, -4.967, 13.088], [-2.106, -6.076, 13.37], [-1.596, -8.127, 14.454], [0.168, -2.061, 14.568], [-2.458, -4.278, 14.702], [-4.633, -9.829, 14.786], [0.523, -5.029, 16.318], [-5.338, -3.093, 16.326], [1.074, -8.501, 16.37], [-4.818, -6.535, 16.375], [0.539, -2.594, 17.03], [-1.457, -8.524, 16.984], [-3.386, -4.536, 17.047], [2.431, -6.45, 17.075], [-1.928, -2.515, 17.66], [-7.232, -4.006, 17.665], [-3.914, -8.386, 17.677], [-1.346, -5.969, 17.663], [-1.012, -9.33, 19.264], [0.964, -3.466, 19.326], [1.593, -6.897, 19.362], [-4.272, -4.919, 19.328], [-6.29, -3.543, 19.985], [-0.429, -5.503, 19.995], [-2.447, -4.126, 20.686], [-4.398, -9.999, 20.654], [0.204, -1.659, 20.709], [-1.805, -7.53, 20.643], [-5.325, -3.043, 22.275], [0.487, -5.044, 22.301], [1.148, -8.474, 22.296], [-4.773, -6.476, 22.415]]}}], "notes_on_the_results": {"notes": ["the search could add or remove atoms at the chemical potentials given, as if from a reservoir, and the interface energy includes what that gained; had the two crystals been their only source, with pure elements left over, the same cells would give 0.80 J/m², or less if those elements reacted in turn"]}, "run_times": ["structure search with the learned potential PET-MAD, 2 runs (133 to 143 atoms): 626 to 659 s each on 16 vCPUs (AMD EPYC).", "r²SCAN relaxation in our DFT code, 2 runs (133 to 143 atoms): 111 to 127 s each on 16 vCPUs (AMD EPYC).", "r²SCAN single point in our DFT code (133 atoms): 983 s on 16 vCPUs (Intel Xeon).", "r²SCAN single point in our DFT code (143 atoms): 226 s on 16 vCPUs (AMD EPYC)."]}